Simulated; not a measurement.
{"formula": "Ge3O4", "space_group": "P4_2/mbc", "property": "point defect", "of": {"defect": "S on O's site", "site": ["O", "8g", 0.3318, 0.8318, 0.25]}, "method": {"name": "HSE06 supercell at one k-point, with the atoms held where r²SCAN left them after a search in PBEsol, and corrected for its size", "program": "VASP 6.6.1, with our DFT code for the band gap and the permittivities, and pydefect 0.10.1 for the correction", "known_error": "This sort of defect wasn't checked systematically, but donors' levels deeper than 0.1 eV were 0.3 eV from measured ones on average, and anion vacancies' 0.5 eV; it binds localised holes less deeply than our study in r²SCAN, by up to 2 eV in the widest gaps."}, "notes": ["An electron that might trap itself beside it wasn't sought.", "The remaining notes are on the crystal's structure and ground state.", "The gap in r²SCAN is typically 20 to 30% too narrow, by our tests."], "caution": "Some of these results are doubtful; see the notes after them.", "structure": {"cell": {"a": 8.042, "c": 5.641}, "sites": [["Ge", "4d", 0, 0.5, 0.25], ["Ge", "8h", 0.1479, 0.1674, 0], ["O", "8g", 0.3318, 0.8318, 0.25], ["O", "8h", 0.1023, 0.6203, 0]], "relaxed_in": "r²SCAN", "starting_structure": "a guess, made by putting other elements into another crystal's structure, and relaxing or resizing it with learned potentials"}, "values": {"stable_charges": null, "transition_levels": null}, "ground_state": {"method": "r²SCAN", "program": "our DFT code", "energy_above_hull_meV_per_atom": 100, "magnetic_order": "none"}, "notes_on_the_results": {"notes": ["Charges from +2 to −2 were calculated, in a supercell of 56 atoms whose images lie 9.8 Å apart. There, at one mean-value k-point, away from Γ, VASP relaxed 20 defect structures with PBEsol, and then, with r²SCAN, the best at each charge that the defect held. A relaxation stops, often at its first step in the second functional, once it is predicted to gain under 4 meV more in the first or 8 meV in the second, and that gain is counted. One that runs out of steps may have up to 50 meV left. The size correction (after Kumagai and Oba) uses a static permittivity of 12.1 to 15.7 by axis. Of two sites it is on the one that is lowest at a charge of 0, by 0.14 eV in PBEsol. Its other charges were started only there, and on another site its levels may differ.", "VASP then ran HSE06 on four of the defect's structures and on the perfect cell, with the atoms held. Those are the states that were stable in r²SCAN or might become so, and the hybrid hasn't tested any other charge. The valence-band top is the perfect cell's highest level, moved by r²SCAN's step from its k-point to the true top, and the gap of 3.2 eV is HSE06's by our DFT code.", "Its levels in HSE06 aren't settled, since the study in r²SCAN, with self-interaction taken out, traps a hole on it, and the hybrid binds it less than that study does, and by under 0.6 eV if at all, on a structure from that study.", "Counting from the valence-band top, the study from r²SCAN's energies, in the same gap, has (+1/0) at 0.51 eV; (0/−1) at 2.83 eV; (−1/−2) at 2.85 eV. That study's energy at a charge of +1 isn't plain r²SCAN's, whose self-interaction tends to spread a carrier. The trapped hole's energy is taken from its orbital, as calculated in the same structure without that carrier. Not all of that study's levels are settled.", "These further numbers aren't settled. By HSE06's own states, at +1, 0, −1 and −2, (+1/0) lies 0.23 eV above the valence-band top, and (0/−2) lies 0.26 eV below the conduction-band bottom.", "The remaining notes are on the crystal's structure and ground state.", "Learned potentials relaxed some other structures of this formula and put them higher, and DFT didn't calculate them, so one may still be lower."]}, "run_times": {"this_property": ["Our DFT code, r²SCAN single point (28 atoms, 24 k-points): 11 s on 4 vCPUs (AMD EPYC).", "Our DFT code, HSE06 single point with band energies (28 atoms, 36 k-points, bands at 1 k-point): 1.9 min on 16 vCPUs (AMD EPYC).", "Our DFT code, r²SCAN single point with band energies (28 atoms, 54 k-points, bands at 4 k-points): 18 s on 4 vCPUs (AMD EPYC).", "Our DFT code, r²SCAN DFPT Γ-point phonons, permittivity and Born charges with their ground state (28 atoms, 48 k-points, further k-points of its own for the field's response): 1.8 min on 16 vCPUs (AMD EPYC).", "pydefect, finite-size charge corrections, 34 runs: 2 to 3 s each on 4 vCPUs (AMD EPYC), summing to 71 s.", "Its runs, timed or not, include those on the perfect crystal, and the semilocal search for the defect's structures."]}}